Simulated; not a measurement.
{"material": "amorphous Sc₀.₉Ta₀.₁O₁.₆ on 4H-SiC", "family": "amorphous insulators on GaN and silicon carbide", "design": {"channel": "4H-SiC", "host": "Sc", "guest": "Ta", "share": 0.1, "nitrogen": 0}, "what": "one periodic stack of partly crystallised Sc₀.₉Ta₀.₁O₁.₆ and 4H-SiC(0001), with two interfaces", "formula": "Sc34Ta4C120H24O73Si120", "method": "Quenched from the melt with the learned potential PET-MAD, and partly relaxed in r²SCAN with the channel's inner planes held. The barriers use this stack's line-up, HSE06 edges for the channel, and dielectric-dependent PBE0 edges for the vibrating glass. The channel is two mirrored halves, whose backs are capped with hydrogen and face each other across a gap.", "check_against_measurements": {"summary": "Barriers for holes were compared with 18 photoemission values from three groups, mostly of simple oxides on GaN. A change of insulator within one group's values was 0.63 eV off, against 1.03 eV for predicting no change, but among the metal oxides alone it was hardly better than predicting no change. Barriers for electrons failed the same check (1.6 eV off, no better than no change), and oxynitrides, the interface's own dipole and the other properties are unchecked.", "properties": {"barrier for holes": {"bar": "missed, with an error in a change of 0.63 eV, where 0.5 was allowed and predicting no change gives 1.03", "least_change_taken_as_resolved": "0.65 eV"}}, "failed": {"barrier for electrons": "an error in a change of 1.63 eV, against a bar of 0.50 and 1.60 for predicting no change"}}, "known_limit": "Against 12 measured cases on GaN and SiC, ten of this method's conduction edges were within about 0.8 eV, as often high as low. MgO's was about 3 eV too low, and that of an oxide of Al and Ti 1.5 eV too high. So a change in the barrier for electrons between insulators was no better than predicting none.", "caveats": ["By our own rule, a cell is partly crystallised if its cations' strongest Bragg peak is over half a perfect crystal's. Glassy ones have 0.15 to 0.4 of it, and some lie between.", "The hybrid's gaps of these glasses can miss those of real films by about 2 eV either way. Silica's is 9.9 eV against a measured 8.9 (Afanas'ev and Stesmans, 2000), and MgO's barriers on GaN are 2.3 eV for holes and 0.1 for electrons, against a measured 1.2 and 2.8 (Supardan and colleagues, 2019)."], "caution": "Some of these results are doubtful; see the notes after them.", "quench_ps": 13.8, "partly_crystallised": true, "strongest_bragg_peak_of_the_cations": 0.526, "barriers_ev": {"electrons": 0.623, "holes": 1.992}, "r2scan_gap_at_one_k_point_ev": 2.603, "largest_force_left_ev_angstrom": 0.048, "structure_from_learned_potential": {"lattice_angstrom": [[9.228, 5.328, 0.0], [-9.228, 5.328, 0.0], [0.0, 0.0, 43.447]], "sites_fractional": [["Si", 0.0024, 0.508, 0.6323], ["Si", 0.1653, 0.8396, 0.6308], ["Si", 0.0007, 0.0061, 0.6298], ["Si", 0.1641, 0.3379, 0.6312], ["Si", 0.3323, 0.6727, 0.6318], ["Si", 0.3303, 0.1717, 0.6327], ["Si", 0.4996, 0.5052, 0.6305], ["Si", 0.6695, 0.8413, 0.6291], ["Si", 0.4996, 0.0011, 0.6315], ["Si", 0.6648, 0.337, 0.6327], ["Si", 0.8291, 0.6696, 0.6314], ["Si", 0.8352, 0.1739, 0.6318], ["C", 0.1666, 0.6727, 0.6167], ["C", 0.3338, 0.0058, 0.6175], ["C", 0.1671, 0.1724, 0.6162], ["C", 0.332, 0.5046, 0.6172], ["C", 0.4992, 0.8359, 0.616], ["C", 0.4984, 0.3365, 0.6173], ["C", 0.6654, 0.6707, 0.616], ["C", 0.8356, 0.0081, 0.6157], ["C", 0.6664, 0.1701, 0.6174], ["C", 0.8331, 0.5035, 0.6178], ["C", 0.9973, 0.836, 0.6166], ["C", 0.9997, 0.3399, 0.6169], ["Si", 0.1666, 0.6675, 0.5731], ["Si", 0.3336, 0.0013, 0.5734], ["Si", 0.1671, 0.1679, 0.5729], ["Si", 0.3331, 0.5008, 0.5732], ["Si", 0.4995, 0.8336, 0.5728], ["Si", 0.4995, 0.3334, 0.5734], ["Si", 0.6664, 0.667, 0.5726], ["Si", 0.8339, 0.0019, 0.5726], ["Si", 0.6667, 0.1673, 0.5735], ["Si", 0.8333, 0.5004, 0.5736], ["Si", 0.9993, 0.8333, 0.573], ["Si", 0.9997, 0.3344, 0.5732], ["C", 0.1667, 0.5, 0.5584], ["C", 0.3333, 0.8333, 0.5584], ["C", 0.1667, 1.0, 0.5584], ["C", 0.3333, 0.3333, 0.5584], ["C", 0.5, 0.6667, 0.5584], ["C", 0.5, 0.1667, 0.5584], ["C", 0.6667, 0.5, 0.5584], ["C", 0.8333, 0.8333, 0.5584], ["C", 0.6667, 1.0, 0.5584], ["C", 0.8333, 0.3333, 0.5584], ["C", 0.0, 0.6667, 0.5584], ["C", 0.0, 0.1667, 0.5584], ["Si", 0.1667, 0.5, 0.5148], ["Si", 0.3333, 0.8333, 0.5148], ["Si", 0.1667, 1.0, 0.5148], ["Si", 0.3333, 0.3333, 0.5148], ["Si", 0.5, 0.6667, 0.5148], ["Si", 0.5, 0.1667, 0.5148], ["Si", 0.6667, 0.5, 0.5148], ["Si", 0.8333, 0.8333, 0.5148], ["Si", 0.6667, 1.0, 0.5148], ["Si", 0.8333, 0.3333, 0.5148], ["Si", 0.0, 0.6667, 0.5148], ["Si", 0.0, 0.1667, 0.5148], ["C", 0.1667, 0.6667, 0.5003], ["C", 0.3333, 0.0, 0.5003], ["C", 0.1667, 0.1667, 0.5003], ["C", 0.3333, 0.5, 0.5003], ["C", 0.5, 0.8333, 0.5003], ["C", 0.5, 0.3333, 0.5003], ["C", 0.6667, 0.6667, 0.5003], ["C", 0.8333, 0.0, 0.5003], ["C", 0.6667, 0.1667, 0.5003], ["C", 0.8333, 0.5, 0.5003], ["C", 0.0, 0.8333, 0.5003], ["C", 0.0, 0.3333, 0.5003], ["Si", 0.1667, 0.6667, 0.4569], ["Si", 0.3333, 0.0, 0.4569], ["Si", 0.1667, 0.1667, 0.4569], ["Si", 0.3333, 0.5, 0.4569], ["Si", 0.5, 0.8333, 0.4569], ["Si", 0.5, 0.3333, 0.4569], ["Si", 0.6667, 0.6667, 0.4569], ["Si", 0.8333, 0.0, 0.4569], ["Si", 0.6667, 0.1667, 0.4569], ["Si", 0.8333, 0.5, 0.4569], ["Si", 0.0, 0.8333, 0.4569], ["Si", 0.0, 0.3333, 0.4569], ["C", 1.0, 0.5, 0.4425], ["C", 0.1667, 0.8333, 0.4425], ["C", 0.0, 0.0, 0.4425], ["C", 0.1667, 0.3333, 0.4425], ["C", 0.3333, 0.6667, 0.4425], ["C", 0.3333, 0.1667, 0.4425], ["C", 0.5, 0.5, 0.4425], ["C", 0.6667, 0.8333, 0.4425], ["C", 0.5, 1.0, 0.4425], ["C", 0.6667, 0.3333, 0.4425], ["C", 0.8333, 0.6667, 0.4425], ["C", 0.8333, 0.1667, 0.4425], ["Si", 1.0, 0.5, 0.3989], ["Si", 0.1667, 0.8333, 0.3989], ["Si", 0.0, 0.0, 0.3989], ["Si", 0.1667, 0.3333, 0.3989], ["Si", 0.3333, 0.6667, 0.3989], ["Si", 0.3333, 0.1667, 0.3989], ["Si", 0.5, 0.5, 0.3989], ["Si", 0.6667, 0.8333, 0.3989], ["Si", 0.5, 1.0, 0.3989], ["Si", 0.6667, 0.3333, 0.3989], ["Si", 0.8333, 0.6667, 0.3989], ["Si", 0.8333, 0.1667, 0.3989], ["C", 0.1667, 0.6667, 0.3844], ["C", 0.3333, 0.0, 0.3844], ["C", 0.1667, 0.1667, 0.3844], ["C", 0.3333, 0.5, 0.3844], ["C", 0.5, 0.8333, 0.3844], ["C", 0.5, 0.3333, 0.3844], ["C", 0.6667, 0.6667, 0.3844], ["C", 0.8333, 0.0, 0.3844], ["C", 0.6667, 0.1667, 0.3844], ["C", 0.8333, 0.5, 0.3844], ["C", 0.0, 0.8333, 0.3844], ["C", 0.0, 0.3333, 0.3844], ["H", 0.1667, 0.6667, 0.3598], ["H", 0.3333, 0.0, 0.3598], ["H", 0.1667, 0.1667, 0.3598], ["H", 0.3333, 0.5, 0.3598], ["H", 0.5, 0.8333, 0.3598], ["H", 0.5, 0.3333, 0.3598], ["H", 0.6667, 0.6667, 0.3598], ["H", 0.8333, 0.0, 0.3598], ["H", 0.6667, 0.1667, 0.3598], ["H", 0.8333, 0.5, 0.3598], ["H", 0.0, 0.8333, 0.3598], ["H", 0.0, 0.3333, 0.3598], ["Si", 0.9988, 0.4986, 0.9998], ["Si", 0.1649, 0.8315, 0.9997], ["Si", 0.9999, 0.9994, 0.0001], ["Si", 0.1659, 0.3326, 0.0003], ["Si", 0.3322, 0.6653, 0.9993], ["Si", 0.3314, 0.1649, 0.0015], ["Si", 0.499, 0.4998, 1.0], ["Si", 0.6668, 0.8309, 0.9988], ["Si", 0.4995, 0.998, 0.0004], ["Si", 0.6674, 0.3321, 0.0007], ["Si", 0.8293, 0.664, 0.9992], ["Si", 0.8334, 0.1646, 0.0002], ["C", 0.1659, 0.6648, 0.0141], ["C", 0.3327, 0.9985, 0.0147], ["C", 0.1654, 0.1663, 0.0149], ["C", 0.3327, 0.4995, 0.0141], ["C", 0.4999, 0.8312, 0.0138], ["C", 0.5003, 0.3333, 0.0143], ["C", 0.6647, 0.6652, 0.0143], ["C", 0.832, 0.998, 0.0141], ["C", 0.6667, 0.1652, 0.0143], ["C", 0.8329, 0.4996, 0.0144], ["C", 0.9975, 0.8311, 0.0137], ["C", 0.999, 0.3318, 0.0143], ["Si", 0.1666, 0.6663, 0.0577], ["Si", 0.3331, 0.9995, 0.058], ["Si", 0.1662, 0.1666, 0.0582], ["Si", 0.3333, 0.5002, 0.0578], ["Si", 0.5, 0.8327, 0.0576], ["Si", 0.5003, 0.3338, 0.058], ["Si", 0.6663, 0.6666, 0.0578], ["Si", 0.8329, 0.9995, 0.0578], ["Si", 0.6668, 0.1664, 0.058], ["Si", 0.8334, 0.5002, 0.0579], ["Si", 0.9994, 0.8327, 0.0576], ["Si", 0.9998, 0.3331, 0.0579], ["C", 0.1667, 0.5, 0.0723], ["C", 0.3333, 0.8333, 0.0723], ["C", 0.1667, 1.0, 0.0723], ["C", 0.3333, 0.3333, 0.0723], ["C", 0.5, 0.6667, 0.0723], ["C", 0.5, 0.1667, 0.0723], ["C", 0.6667, 0.5, 0.0723], ["C", 0.8333, 0.8333, 0.0723], ["C", 0.6667, 1.0, 0.0723], ["C", 0.8333, 0.3333, 0.0723], ["C", 0.0, 0.6667, 0.0723], ["C", 0.0, 0.1667, 0.0723], ["Si", 0.1667, 0.5, 0.1159], ["Si", 0.3333, 0.8333, 0.1159], ["Si", 0.1667, 1.0, 0.1159], ["Si", 0.3333, 0.3333, 0.1159], ["Si", 0.5, 0.6667, 0.1159], ["Si", 0.5, 0.1667, 0.1159], ["Si", 0.6667, 0.5, 0.1159], ["Si", 0.8333, 0.8333, 0.1159], ["Si", 0.6667, 1.0, 0.1159], ["Si", 0.8333, 0.3333, 0.1159], ["Si", 0.0, 0.6667, 0.1159], ["Si", 0.0, 0.1667, 0.1159], ["C", 0.1667, 0.6667, 0.1304], ["C", 0.3333, 0.0, 0.1304], ["C", 0.1667, 0.1667, 0.1304], ["C", 0.3333, 0.5, 0.1304], ["C", 0.5, 0.8333, 0.1304], ["C", 0.5, 0.3333, 0.1304], ["C", 0.6667, 0.6667, 0.1304], ["C", 0.8333, 0.0, 0.1304], ["C", 0.6667, 0.1667, 0.1304], ["C", 0.8333, 0.5, 0.1304], ["C", 0.0, 0.8333, 0.1304], ["C", 0.0, 0.3333, 0.1304], ["Si", 0.1667, 0.6667, 0.1739], ["Si", 0.3333, 0.0, 0.1739], ["Si", 0.1667, 0.1667, 0.1739], ["Si", 0.3333, 0.5, 0.1739], ["Si", 0.5, 0.8333, 0.1739], ["Si", 0.5, 0.3333, 0.1739], ["Si", 0.6667, 0.6667, 0.1739], ["Si", 0.8333, 0.0, 0.1739], ["Si", 0.6667, 0.1667, 0.1739], ["Si", 0.8333, 0.5, 0.1739], ["Si", 0.0, 0.8333, 0.1739], ["Si", 0.0, 0.3333, 0.1739], ["C", 1.0, 0.5, 0.1882], ["C", 0.1667, 0.8333, 0.1882], ["C", 0.0, 0.0, 0.1882], ["C", 0.1667, 0.3333, 0.1882], ["C", 0.3333, 0.6667, 0.1882], ["C", 0.3333, 0.1667, 0.1882], ["C", 0.5, 0.5, 0.1882], ["C", 0.6667, 0.8333, 0.1882], ["C", 0.5, 1.0, 0.1882], ["C", 0.6667, 0.3333, 0.1882], ["C", 0.8333, 0.6667, 0.1882], ["C", 0.8333, 0.1667, 0.1882], ["Si", 1.0, 0.5, 0.2318], ["Si", 0.1667, 0.8333, 0.2318], ["Si", 0.0, 0.0, 0.2318], ["Si", 0.1667, 0.3333, 0.2318], ["Si", 0.3333, 0.6667, 0.2318], ["Si", 0.3333, 0.1667, 0.2318], ["Si", 0.5, 0.5, 0.2318], ["Si", 0.6667, 0.8333, 0.2318], ["Si", 0.5, 1.0, 0.2318], ["Si", 0.6667, 0.3333, 0.2318], ["Si", 0.8333, 0.6667, 0.2318], ["Si", 0.8333, 0.1667, 0.2318], ["C", 0.1667, 0.6667, 0.2463], ["C", 0.3333, 0.0, 0.2463], ["C", 0.1667, 0.1667, 0.2463], ["C", 0.3333, 0.5, 0.2463], ["C", 0.5, 0.8333, 0.2463], ["C", 0.5, 0.3333, 0.2463], ["C", 0.6667, 0.6667, 0.2463], ["C", 0.8333, 0.0, 0.2463], ["C", 0.6667, 0.1667, 0.2463], ["C", 0.8333, 0.5, 0.2463], ["C", 0.0, 0.8333, 0.2463], ["C", 0.0, 0.3333, 0.2463], ["H", 0.1667, 0.6667, 0.271], ["H", 0.3333, 0.0, 0.271], ["H", 0.1667, 0.1667, 0.271], ["H", 0.3333, 0.5, 0.271], ["H", 0.5, 0.8333, 0.271], ["H", 0.5, 0.3333, 0.271], ["H", 0.6667, 0.6667, 0.271], ["H", 0.8333, 0.0, 0.271], ["H", 0.6667, 0.1667, 0.271], ["H", 0.8333, 0.5, 0.271], ["H", 0.0, 0.8333, 0.271], ["H", 0.0, 0.3333, 0.271], ["O", 0.8062, 0.5889, 0.7313], ["Sc", 0.6613, 0.1516, 0.9318], ["O", 0.4938, 0.1515, 0.9129], ["O", 0.6749, 0.0075, 0.7181], ["Sc", 0.2486, 0.0929, 0.8184], ["Sc", 0.9228, 0.4568, 0.8666], ["O", 0.0468, 0.5347, 0.735], ["O", 0.1715, 0.8314, 0.9625], ["Sc", 0.3229, 0.3469, 0.6965], ["O", 0.9226, 0.263, 0.858], ["O", 0.1122, 0.6016, 0.8466], ["O", 0.2321, 0.1809, 0.7326], ["Sc", 0.8458, 0.0005, 0.6966], ["O", 0.1606, 0.3424, 0.6693], ["Sc", 0.247, 0.6018, 0.7578], ["O", 0.3464, 0.8222, 0.8931], ["O", 0.2142, 0.418, 0.7283], ["Sc", 0.5905, 0.2473, 0.8222], ["Sc", 0.3273, 0.4961, 0.9319], ["O", 0.4197, 0.2273, 0.8504], ["O", 0.9659, 0.1162, 0.7823], ["O", 0.4787, 0.1177, 0.7312], ["O", 0.1843, 0.979, 0.9031], ["Sc", 0.166, 0.7072, 0.6994], ["O", 0.9676, 0.1884, 0.728], ["O", 0.5033, 0.9915, 0.6693], ["Sc", 0.9211, 0.9389, 0.8154], ["O", 0.4209, 0.1124, 0.7913], ["O", 0.7029, 0.0229, 0.9062], ["O", 0.2611, 0.7625, 0.7854], ["O", 0.2247, 0.9213, 0.8437], ["Sc", 0.0081, 0.3623, 0.7004], ["O", 0.5409, 0.5072, 0.8265], ["Sc", 0.4959, 0.3143, 0.936], ["O", 0.6671, 0.3274, 0.9624], ["O", 0.3026, 0.2864, 0.7885], ["Sc", 0.4742, 0.4263, 0.8725], ["O", 0.3109, 0.1729, 0.6708], ["O", 0.572, 0.09, 0.8496], ["O", 0.643, 0.4811, 0.909], ["Sc", 0.8457, 0.5173, 0.9323], ["O", 0.6532, 0.3994, 0.7784], ["Sc", 0.5952, 0.8036, 0.8001], ["O", 0.3309, 0.3133, 0.9102], ["Sc", 0.6267, 0.165, 0.6973], ["O", 0.4174, 0.6766, 0.8305], ["Sc", 0.7367, 0.0697, 0.8611], ["Ta", 0.1305, 0.2539, 0.7593], ["Sc", 0.0014, 0.8213, 0.8821], ["O", 0.5018, 0.9938, 0.9625], ["O", 0.9894, 0.489, 0.962], ["O", 0.4984, 0.5039, 0.6688], ["Sc", 0.8391, 0.9869, 0.9319], ["O", 0.1693, 0.4206, 0.7878], ["O", 0.8114, 0.6491, 0.9616], ["Sc", 0.7579, 0.5917, 0.8128], ["O", 0.9365, 0.6165, 0.7855], ["O", 0.1611, 0.8474, 0.6687], ["Sc", 0.4504, 0.259, 0.7561], ["O", 0.7542, 0.4311, 0.8414], ["O", 0.3291, 0.1697, 0.964], ["O", 0.4952, 0.4991, 0.9615], ["O", 0.3314, 0.6854, 0.6696], ["O", 0.845, 0.183, 0.6702], ["Sc", 0.1143, 0.7519, 0.8156], ["Sc", 0.1408, 0.9927, 0.7], ["O", 0.681, 0.8578, 0.6664], ["Ta", 0.8429, 0.4454, 0.7581], ["O", 0.6574, 0.3332, 0.6701], ["O", 0.9618, 0.6292, 0.8973], ["O", 0.0039, 0.0076, 0.9625], ["O", 0.3521, 0.7704, 0.7274], ["O", 0.6232, 0.7145, 0.7161], ["Sc", 0.5153, 0.8198, 0.6966], ["O", 0.0791, 0.0889, 0.8443], ["Sc", 0.4042, 0.9429, 0.7615], ["O", 0.8372, 0.8273, 0.9068], ["Sc", 0.0957, 0.2525, 0.869], ["O", 0.1621, 0.4705, 0.9037], ["O", 0.3335, 0.6667, 0.9609], ["Sc", 0.293, 0.6376, 0.8691], ["O", 0.4789, 0.6077, 0.9002], ["Ta", 0.3626, 0.4899, 0.81], ["O", 0.8278, 0.298, 0.7844], ["O", 0.9459, 0.9248, 0.7233], ["Sc", 0.785, 0.1229, 0.7583], ["Sc", 0.1714, 0.1143, 0.9308], ["O", 0.7977, 0.3039, 0.7253], ["O", 0.0038, 0.0112, 0.6674], ["Sc", 0.6612, 0.6667, 0.9277], ["Sc", 0.9594, 0.7989, 0.7542], ["O", 0.8346, 0.3386, 0.9115], ["O", 0.2833, 0.4182, 0.852], ["O", 0.7699, 0.7686, 0.7878], ["O", 0.5949, 0.966, 0.7781], ["O", 0.4428, 0.6147, 0.7756], ["O", 0.02, 0.5203, 0.6704], ["O", 0.1401, 0.8434, 0.7288], ["O", 0.8339, 0.1621, 0.9617], ["O", 0.1665, 0.3399, 0.9623], ["Sc", 0.379, 0.0255, 0.8757], ["Sc", 0.3272, 0.8375, 0.9379], ["O", 0.6778, 0.8275, 0.9609], ["O", 0.0185, 0.1617, 0.9117], ["O", 0.0869, 0.9267, 0.791], ["O", 0.509, 0.4113, 0.7222], ["Ta", 0.6648, 0.5798, 0.7022], ["Sc", 0.0028, 0.3357, 0.9332], ["O", 0.8062, 0.6619, 0.6689], ["O", 0.9162, 0.7555, 0.8392], ["O", 0.7382, 0.9262, 0.8332]]}, "structure_after_r2scan": {"lattice_angstrom": [[9.228, 5.328, 0.0], [-9.228, 5.328, 0.0], [0.0, 0.0, 43.447]], "sites_fractional": [["Si", 0.0025, 0.5053, 0.632], ["Si", 0.1654, 0.8366, 0.6304], ["Si", 0.001, 0.0035, 0.6296], ["Si", 0.1643, 0.3352, 0.6309], ["Si", 0.3327, 0.6703, 0.6314], ["Si", 0.3302, 0.1686, 0.6321], ["Si", 0.4994, 0.5024, 0.6303], ["Si", 0.6696, 0.8386, 0.6289], ["Si", 0.4998, 0.9984, 0.6313], ["Si", 0.6648, 0.3343, 0.6324], ["Si", 0.829, 0.6666, 0.631], ["Si", 0.8352, 0.1712, 0.6315], ["C", 0.1668, 0.6703, 0.6166], ["C", 0.3339, 0.0031, 0.6174], ["C", 0.167, 0.17, 0.616], ["C", 0.3321, 0.5023, 0.6171], ["C", 0.4996, 0.8339, 0.6159], ["C", 0.4986, 0.3344, 0.6172], ["C", 0.6653, 0.6684, 0.6159], ["C", 0.8358, 0.0056, 0.6157], ["C", 0.6664, 0.1679, 0.6174], ["C", 0.8332, 0.5012, 0.6177], ["C", 0.9975, 0.8337, 0.6166], ["C", 0.9998, 0.3375, 0.6168], ["Si", 0.1666, 0.6671, 0.5731], ["Si", 0.3337, 0.0009, 0.5734], ["Si", 0.167, 0.1675, 0.5728], ["Si", 0.3331, 0.5004, 0.5732], ["Si", 0.4995, 0.8332, 0.5728], ["Si", 0.4995, 0.333, 0.5734], ["Si", 0.6662, 0.6666, 0.5727], ["Si", 0.834, 0.0015, 0.5726], ["Si", 0.6667, 0.1668, 0.5735], ["Si", 0.8334, 0.4999, 0.5735], ["Si", 0.9992, 0.8328, 0.5729], ["Si", 0.9997, 0.3339, 0.5732], ["C", 0.1667, 0.5, 0.5584], ["C", 0.3333, 0.8333, 0.5584], ["C", 0.1667, 1.0, 0.5584], ["C", 0.3333, 0.3333, 0.5584], ["C", 0.5, 0.6667, 0.5584], ["C", 0.5, 0.1667, 0.5584], ["C", 0.6667, 0.5, 0.5584], ["C", 0.8333, 0.8333, 0.5584], ["C", 0.6667, 1.0, 0.5584], ["C", 0.8333, 0.3333, 0.5584], ["C", 0.0, 0.6667, 0.5584], ["C", 0.0, 0.1667, 0.5584], ["Si", 0.1667, 0.5, 0.5148], ["Si", 0.3333, 0.8333, 0.5148], ["Si", 0.1667, 1.0, 0.5148], ["Si", 0.3333, 0.3333, 0.5148], ["Si", 0.5, 0.6667, 0.5148], ["Si", 0.5, 0.1667, 0.5148], ["Si", 0.6667, 0.5, 0.5148], ["Si", 0.8333, 0.8333, 0.5148], ["Si", 0.6667, 1.0, 0.5148], ["Si", 0.8333, 0.3333, 0.5148], ["Si", 0.0, 0.6667, 0.5148], ["Si", 0.0, 0.1667, 0.5148], ["C", 0.1667, 0.6667, 0.5003], ["C", 0.3333, 0.0, 0.5003], ["C", 0.1667, 0.1667, 0.5003], ["C", 0.3333, 0.5, 0.5003], ["C", 0.5, 0.8333, 0.5003], ["C", 0.5, 0.3333, 0.5003], ["C", 0.6667, 0.6667, 0.5003], ["C", 0.8333, 0.0, 0.5003], ["C", 0.6667, 0.1667, 0.5003], ["C", 0.8333, 0.5, 0.5003], ["C", 0.0, 0.8333, 0.5003], ["C", 0.0, 0.3333, 0.5003], ["Si", 0.1667, 0.6667, 0.4569], ["Si", 0.3333, 0.0, 0.4569], ["Si", 0.1667, 0.1667, 0.4569], ["Si", 0.3333, 0.5, 0.4569], ["Si", 0.5, 0.8333, 0.4569], ["Si", 0.5, 0.3333, 0.4569], ["Si", 0.6667, 0.6667, 0.4569], ["Si", 0.8333, 0.0, 0.4569], ["Si", 0.6667, 0.1667, 0.4569], ["Si", 0.8333, 0.5, 0.4569], ["Si", 0.0, 0.8333, 0.4569], ["Si", 0.0, 0.3333, 0.4569], ["C", 1.0, 0.5, 0.4425], ["C", 0.1667, 0.8333, 0.4425], ["C", 0.0, 0.0, 0.4425], ["C", 0.1667, 0.3333, 0.4425], ["C", 0.3333, 0.6667, 0.4425], ["C", 0.3333, 0.1667, 0.4425], ["C", 0.5, 0.5, 0.4425], ["C", 0.6667, 0.8333, 0.4425], ["C", 0.5, 1.0, 0.4425], ["C", 0.6667, 0.3333, 0.4425], ["C", 0.8333, 0.6667, 0.4425], ["C", 0.8333, 0.1667, 0.4425], ["Si", 1.0, 0.5, 0.3989], ["Si", 0.1667, 0.8333, 0.3989], ["Si", 0.0, 0.0, 0.3989], ["Si", 0.1667, 0.3333, 0.3989], ["Si", 0.3333, 0.6667, 0.3989], ["Si", 0.3333, 0.1667, 0.3989], ["Si", 0.5, 0.5, 0.3989], ["Si", 0.6667, 0.8333, 0.3989], ["Si", 0.5, 1.0, 0.3989], ["Si", 0.6667, 0.3333, 0.3989], ["Si", 0.8333, 0.6667, 0.3989], ["Si", 0.8333, 0.1667, 0.3989], ["C", 0.1667, 0.6667, 0.3844], ["C", 0.3333, 0.0, 0.3844], ["C", 0.1667, 0.1667, 0.3844], ["C", 0.3333, 0.5, 0.3844], ["C", 0.5, 0.8333, 0.3844], ["C", 0.5, 0.3333, 0.3844], ["C", 0.6667, 0.6667, 0.3844], ["C", 0.8333, 0.0, 0.3844], ["C", 0.6667, 0.1667, 0.3844], ["C", 0.8333, 0.5, 0.3844], ["C", 0.0, 0.8333, 0.3844], ["C", 0.0, 0.3333, 0.3844], ["H", 0.1667, 0.6667, 0.3598], ["H", 0.3333, 0.0, 0.3598], ["H", 0.1667, 0.1667, 0.3598], ["H", 0.3333, 0.5, 0.3598], ["H", 0.5, 0.8333, 0.3598], ["H", 0.5, 0.3333, 0.3598], ["H", 0.6667, 0.6667, 0.3598], ["H", 0.8333, 0.0, 0.3598], ["H", 0.6667, 0.1667, 0.3598], ["H", 0.8333, 0.5, 0.3598], ["H", 0.0, 0.8333, 0.3598], ["H", 0.0, 0.3333, 0.3598], ["Si", 0.9996, 0.497, 0.9996], ["Si", 0.1658, 0.8302, 0.9995], ["Si", 0.001, 0.9977, 1.0], ["Si", 0.1668, 0.331, 0.0002], ["Si", 0.3328, 0.6638, 0.9991], ["Si", 0.332, 0.1632, 0.0013], ["Si", 0.4999, 0.4981, 0.9997], ["Si", 0.6676, 0.829, 0.9987], ["Si", 0.4999, 0.9963, 0.0003], ["Si", 0.6682, 0.3304, 0.0004], ["Si", 0.8301, 0.6623, 0.9989], ["Si", 0.8341, 0.1628, 0.0001], ["C", 0.1665, 0.6635, 0.0139], ["C", 0.3333, 0.9972, 0.0146], ["C", 0.1662, 0.1649, 0.0148], ["C", 0.3336, 0.4982, 0.0139], ["C", 0.5006, 0.8298, 0.0136], ["C", 0.501, 0.3318, 0.0141], ["C", 0.6656, 0.6637, 0.0141], ["C", 0.8329, 0.9965, 0.014], ["C", 0.6673, 0.1636, 0.0141], ["C", 0.8336, 0.498, 0.0141], ["C", 0.9983, 0.8295, 0.0135], ["C", 0.9997, 0.3305, 0.0142], ["Si", 0.1666, 0.666, 0.0576], ["Si", 0.3332, 0.9992, 0.0579], ["Si", 0.1663, 0.1663, 0.0581], ["Si", 0.3334, 0.5, 0.0577], ["Si", 0.5001, 0.8324, 0.0575], ["Si", 0.5004, 0.3334, 0.0579], ["Si", 0.6664, 0.6662, 0.0577], ["Si", 0.833, 0.9991, 0.0577], ["Si", 0.6668, 0.1661, 0.0579], ["Si", 0.8335, 0.4999, 0.0577], ["Si", 0.9994, 0.8323, 0.0574], ["Si", 0.9999, 0.3328, 0.0578], ["C", 0.1667, 0.5, 0.0723], ["C", 0.3333, 0.8333, 0.0723], ["C", 0.1667, 1.0, 0.0723], ["C", 0.3333, 0.3333, 0.0723], ["C", 0.5, 0.6667, 0.0723], ["C", 0.5, 0.1667, 0.0723], ["C", 0.6667, 0.5, 0.0723], ["C", 0.8333, 0.8333, 0.0723], ["C", 0.6667, 1.0, 0.0723], ["C", 0.8333, 0.3333, 0.0723], ["C", 0.0, 0.6667, 0.0723], ["C", 0.0, 0.1667, 0.0723], ["Si", 0.1667, 0.5, 0.1159], ["Si", 0.3333, 0.8333, 0.1159], ["Si", 0.1667, 1.0, 0.1159], ["Si", 0.3333, 0.3333, 0.1159], ["Si", 0.5, 0.6667, 0.1159], ["Si", 0.5, 0.1667, 0.1159], ["Si", 0.6667, 0.5, 0.1159], ["Si", 0.8333, 0.8333, 0.1159], ["Si", 0.6667, 1.0, 0.1159], ["Si", 0.8333, 0.3333, 0.1159], ["Si", 0.0, 0.6667, 0.1159], ["Si", 0.0, 0.1667, 0.1159], ["C", 0.1667, 0.6667, 0.1304], ["C", 0.3333, 0.0, 0.1304], ["C", 0.1667, 0.1667, 0.1304], ["C", 0.3333, 0.5, 0.1304], ["C", 0.5, 0.8333, 0.1304], ["C", 0.5, 0.3333, 0.1304], ["C", 0.6667, 0.6667, 0.1304], ["C", 0.8333, 0.0, 0.1304], ["C", 0.6667, 0.1667, 0.1304], ["C", 0.8333, 0.5, 0.1304], ["C", 0.0, 0.8333, 0.1304], ["C", 0.0, 0.3333, 0.1304], ["Si", 0.1667, 0.6667, 0.1739], ["Si", 0.3333, 0.0, 0.1739], ["Si", 0.1667, 0.1667, 0.1739], ["Si", 0.3333, 0.5, 0.1739], ["Si", 0.5, 0.8333, 0.1739], ["Si", 0.5, 0.3333, 0.1739], ["Si", 0.6667, 0.6667, 0.1739], ["Si", 0.8333, 0.0, 0.1739], ["Si", 0.6667, 0.1667, 0.1739], ["Si", 0.8333, 0.5, 0.1739], ["Si", 0.0, 0.8333, 0.1739], ["Si", 0.0, 0.3333, 0.1739], ["C", 1.0, 0.5, 0.1882], ["C", 0.1667, 0.8333, 0.1882], ["C", 0.0, 0.0, 0.1882], ["C", 0.1667, 0.3333, 0.1882], ["C", 0.3333, 0.6667, 0.1882], ["C", 0.3333, 0.1667, 0.1882], ["C", 0.5, 0.5, 0.1882], ["C", 0.6667, 0.8333, 0.1882], ["C", 0.5, 1.0, 0.1882], ["C", 0.6667, 0.3333, 0.1882], ["C", 0.8333, 0.6667, 0.1882], ["C", 0.8333, 0.1667, 0.1882], ["Si", 1.0, 0.5, 0.2318], ["Si", 0.1667, 0.8333, 0.2318], ["Si", 0.0, 0.0, 0.2318], ["Si", 0.1667, 0.3333, 0.2318], ["Si", 0.3333, 0.6667, 0.2318], ["Si", 0.3333, 0.1667, 0.2318], ["Si", 0.5, 0.5, 0.2318], ["Si", 0.6667, 0.8333, 0.2318], ["Si", 0.5, 1.0, 0.2318], ["Si", 0.6667, 0.3333, 0.2318], ["Si", 0.8333, 0.6667, 0.2318], ["Si", 0.8333, 0.1667, 0.2318], ["C", 0.1667, 0.6667, 0.2463], ["C", 0.3333, 0.0, 0.2463], ["C", 0.1667, 0.1667, 0.2463], ["C", 0.3333, 0.5, 0.2463], ["C", 0.5, 0.8333, 0.2463], ["C", 0.5, 0.3333, 0.2463], ["C", 0.6667, 0.6667, 0.2463], ["C", 0.8333, 0.0, 0.2463], ["C", 0.6667, 0.1667, 0.2463], ["C", 0.8333, 0.5, 0.2463], ["C", 0.0, 0.8333, 0.2463], ["C", 0.0, 0.3333, 0.2463], ["H", 0.1667, 0.6667, 0.271], ["H", 0.3333, 0.0, 0.271], ["H", 0.1667, 0.1667, 0.271], ["H", 0.3333, 0.5, 0.271], ["H", 0.5, 0.8333, 0.271], ["H", 0.5, 0.3333, 0.271], ["H", 0.6667, 0.6667, 0.271], ["H", 0.8333, 0.0, 0.271], ["H", 0.6667, 0.1667, 0.271], ["H", 0.8333, 0.5, 0.271], ["H", 0.0, 0.8333, 0.271], ["H", 0.0, 0.3333, 0.271], ["O", 0.8095, 0.5813, 0.7309], ["Sc", 0.6633, 0.148, 0.932], ["O", 0.4977, 0.1497, 0.9123], ["O", 0.6773, 0.0011, 0.7178], ["Sc", 0.2532, 0.0861, 0.8181], ["Sc", 0.9271, 0.4504, 0.8665], ["O", 0.0505, 0.5266, 0.7345], ["O", 0.1738, 0.8302, 0.9622], ["Sc", 0.3249, 0.34, 0.6958], ["O", 0.9254, 0.2559, 0.8579], ["O", 0.1173, 0.5949, 0.8466], ["O", 0.235, 0.1728, 0.7322], ["Sc", 0.8479, 0.9942, 0.6963], ["O", 0.1617, 0.3373, 0.669], ["Sc", 0.2507, 0.5954, 0.7576], ["O", 0.3517, 0.8177, 0.8931], ["O", 0.2189, 0.4105, 0.7283], ["Sc", 0.5951, 0.2408, 0.8218], ["Sc", 0.3291, 0.4921, 0.9319], ["O", 0.4246, 0.221, 0.85], ["O", 0.9684, 0.1068, 0.7813], ["O", 0.4809, 0.1085, 0.731], ["O", 0.1876, 0.9749, 0.9025], ["Sc", 0.1682, 0.701, 0.6988], ["O", 0.9716, 0.1827, 0.7274], ["O", 0.5051, 0.9873, 0.669], ["Sc", 0.926, 0.9335, 0.815], ["O", 0.426, 0.1049, 0.791], ["O", 0.7042, 0.0187, 0.9064], ["O", 0.2641, 0.7552, 0.785], ["O", 0.2316, 0.9161, 0.8432], ["Sc", 0.0095, 0.3558, 0.6996], ["O", 0.5452, 0.4994, 0.826], ["Sc", 0.4974, 0.3105, 0.936], ["O", 0.6687, 0.3249, 0.9621], ["O", 0.3079, 0.2796, 0.7879], ["Sc", 0.4771, 0.4186, 0.8722], ["O", 0.3119, 0.168, 0.6703], ["O", 0.5765, 0.083, 0.849], ["O", 0.6446, 0.4774, 0.9088], ["Sc", 0.8477, 0.5135, 0.9323], ["O", 0.6577, 0.3914, 0.7779], ["Sc", 0.5996, 0.7959, 0.8003], ["O", 0.3323, 0.3084, 0.9098], ["Sc", 0.63, 0.1599, 0.6968], ["O", 0.4208, 0.6696, 0.8303], ["Sc", 0.7402, 0.0623, 0.8613], ["Ta", 0.135, 0.2468, 0.7587], ["Sc", 0.0032, 0.8161, 0.882], ["O", 0.5017, 0.9912, 0.9623], ["O", 0.9909, 0.486, 0.9617], ["O", 0.4983, 0.4999, 0.6686], ["Sc", 0.8406, 0.9828, 0.9321], ["O", 0.1737, 0.4124, 0.7876], ["O", 0.8125, 0.6458, 0.9613], ["Sc", 0.7623, 0.5849, 0.8125], ["O", 0.9411, 0.6102, 0.7852], ["O", 0.1611, 0.8414, 0.6683], ["Sc", 0.4547, 0.2516, 0.7556], ["O", 0.7598, 0.4249, 0.8409], ["O", 0.3303, 0.1673, 0.9637], ["O", 0.4967, 0.4961, 0.9611], ["O", 0.3328, 0.6823, 0.6693], ["O", 0.8443, 0.1785, 0.67], ["Sc", 0.1184, 0.7448, 0.8156], ["Sc", 0.1419, 0.9857, 0.6993], ["O", 0.6818, 0.8539, 0.6662], ["Ta", 0.8475, 0.439, 0.7577], ["O", 0.6581, 0.3285, 0.67], ["O", 0.9629, 0.6238, 0.8969], ["O", 0.0057, 0.0053, 0.9624], ["O", 0.3545, 0.7637, 0.7273], ["O", 0.6251, 0.7067, 0.7157], ["Sc", 0.5172, 0.8139, 0.6963], ["O", 0.0837, 0.0834, 0.844], ["Sc", 0.4103, 0.9363, 0.7616], ["O", 0.8392, 0.8236, 0.9065], ["Sc", 0.0994, 0.2469, 0.8688], ["O", 0.1642, 0.4645, 0.9034], ["O", 0.3342, 0.664, 0.9606], ["Sc", 0.2992, 0.632, 0.8693], ["O", 0.4791, 0.6027, 0.8999], ["Ta", 0.3657, 0.4822, 0.8096], ["O", 0.8347, 0.2923, 0.7839], ["O", 0.9478, 0.9177, 0.723], ["Sc", 0.7901, 0.1162, 0.758], ["Sc", 0.1728, 0.1085, 0.9307], ["O", 0.8007, 0.2979, 0.7249], ["O", 0.0052, 0.0074, 0.6672], ["Sc", 0.6623, 0.6632, 0.9277], ["Sc", 0.9625, 0.7922, 0.7539], ["O", 0.8371, 0.3348, 0.9113], ["O", 0.2879, 0.4122, 0.8518], ["O", 0.7747, 0.7619, 0.7876], ["O", 0.6002, 0.9578, 0.7779], ["O", 0.4463, 0.608, 0.7755], ["O", 0.0206, 0.515, 0.6702], ["O", 0.1411, 0.8356, 0.7281], ["O", 0.8353, 0.1591, 0.9615], ["O", 0.1678, 0.3366, 0.9621], ["Sc", 0.3846, 0.0202, 0.8753], ["Sc", 0.3289, 0.834, 0.9379], ["O", 0.6788, 0.8241, 0.9607], ["O", 0.02, 0.1563, 0.9115], ["O", 0.092, 0.9207, 0.7907], ["O", 0.5115, 0.4014, 0.7213], ["Ta", 0.6669, 0.5722, 0.7019], ["Sc", 0.0048, 0.3317, 0.9332], ["O", 0.8061, 0.6574, 0.6686], ["O", 0.9212, 0.7499, 0.8388], ["O", 0.7437, 0.9194, 0.8333]]}, "definitions": "The barrier for holes is the channel's valence edge less the insulator's, and that for electrons is the insulator's conduction edge less the channel's. By our own rule, the glass's valence edge passes over one filled level for every 20 anions, which in oxides usually puts it 0.2 to 0.7 eV under the highest, and with nitrogen can put it further. Its conduction edge passes over up to as many empty levels that are spread over fewer than ten atoms.", "notes_on_the_results": {"caveats": ["Half or more of this design's stacks partly crystallised, so its mean barriers aren't those of a wholly amorphous insulator."]}, "run_times": ["r²SCAN and HSE06 on the channel's crystal (8 atoms): 8 s on 16 vCPUs (Intel Xeon).", "melt, quench and vibrations of the glass with PET-MAD, 6 runs (104 atoms): 927 to 2,133 s each on 4 vCPUs (AMD EPYC, Intel Xeon).", "r²SCAN relaxation of the glass in the DFT code, 6 runs (104 atoms): 109 to 692 s each on 16 vCPUs (AMD EPYC, Intel Xeon).", "levels of the glass in the DFT code, once with HSE06 and twice with dielectric-dependent PBE0, 6 runs (104 atoms): 247 to 506 s each on 16 vCPUs (AMD EPYC, Intel Xeon).", "melt and quench of the insulator on the channel with PET-MAD, 10 runs (279 atoms): 641 to 1,990 s each on 16 vCPUs (AMD EPYC, Intel Xeon).", "r²SCAN relaxation of the stack in the DFT code, 10 runs (375 atoms): 210 to 721 s each on 16 vCPUs (Intel Xeon)."]}